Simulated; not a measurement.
{"formula": "Y2MgZr3N6", "space_group": "C2/m", "property": "electric field gradients and quadrupole couplings", "method": {"name": "r²SCAN", "program": "dft", "known_error": "In our tests on 74 crystals, 83 quadrupole couplings of various elements lay typically 10% from the measured ones, and within 25% four times in five, though small ones can be far off."}, "notes": ["The gradients are for atoms at rest. Vzz is the tensor's principal value of largest size. A coupling is the size of eQVzz/h, for the isotope's tabulated quadrupole moment Q (Stone, IAEA, INDC(NDS)-0833, 2021). A site's number counts its element's sites in the structure's order."], "caution": "Some of these results are doubtful; see the notes after them.", "values": {"sites": {"Y": {"Vzz_1e21_V_per_m2": -2.21, "asymmetry": 0.3}, "Mg": {"Vzz_1e21_V_per_m2": -0.24, "asymmetry": 0.26, "isotope": "25Mg", "quadrupole_coupling_size_MHz": 1.17, "highest_NQR_line_MHz": 0.345}, "Zr1": {"Vzz_1e21_V_per_m2": -4.34, "asymmetry": 0.03, "isotope": "91Zr", "quadrupole_coupling_size_MHz": 18.5, "highest_NQR_line_MHz": 5.54}, "Zr2": {"Vzz_1e21_V_per_m2": 2.18, "asymmetry": 0.67, "isotope": "91Zr", "quadrupole_coupling_size_MHz": 9.28, "highest_NQR_line_MHz": 2.59}, "N1": {"Vzz_1e21_V_per_m2": -0.18, "asymmetry": 0.29, "Vzz_axis": "at 71° to its shortest bond (to Zr)", "isotope": "14N", "quadrupole_coupling_size_MHz": 0.091, "highest_NQR_line_MHz": 0.075}, "N2": {"Vzz_1e21_V_per_m2": 1.53, "asymmetry": 0.0, "Vzz_axis": "along its bonds to Mg and Zr", "isotope": "14N", "quadrupole_coupling_size_MHz": 0.754, "highest_NQR_line_MHz": 0.566}, "N3": {"Vzz_1e21_V_per_m2": -1.84, "asymmetry": 0.15, "Vzz_axis": "along its bonds to Y and Zr", "isotope": "14N", "quadrupole_coupling_size_MHz": 0.909, "highest_NQR_line_MHz": 0.716}}}, "structure": {"cell": {"a": 14.396, "b": 3.287, "c": 6.621, "beta": 103.89}, "sites": [["Y", "4i", 0.3359, 0, 0.6723], ["Mg", "2a", 0, 0, 0], ["Zr", "2c", 0, 0, 0.5], ["Zr", "4i", 0.3371, 0, 0.1665], ["N", "4i", 0.1617, 0, 0.5935], ["N", "4i", 0.1671, 0, 0.0693], ["N", "4i", 0.4954, 0, 0.254]], "relaxed_in": "r²SCAN", "starting_structure": "a calculated one from the Alexandria database"}, "ground_state": {"method": "r²SCAN", "program": "dft", "energy_above_hull_meV_per_atom": 33, "magnetic_order": "none"}, "notes_on_the_results": {"notes": ["At N1, a coarser mesh of k-points changes the gradient by 19%.", "By Löwdin's projections, N1's p orbital along the axis of Vzz holds 1.43 electrons, and the two across it 1.42 each on average; N2's p orbital along the axis of Vzz holds 1.46 electrons, and the two across it 1.45 each on average; N3's p orbital along the axis of Vzz holds 1.48 electrons, and the two across it 1.47 each on average. These counts move charge from anions to cations, so they compare only between sites with like neighbours, and to about 0.03 electron. In our tests an imbalance of under 0.2 electron followed the gradient poorly.", "At Y, Mg, Zr1 and Zr2, a coarser mesh of k-points may change the gradient by up to a quarter, or by 0.04 × 10²¹ V/m² where it is small."]}, "run_times": {"this_property": ["r²SCAN single point with electric field gradients, 2 runs (12 atoms): 14 s (600 k-points) and 21 s (1,280 k-points) on 16 vCPUs (AMD EPYC).", "r²SCAN single point (12 atoms, 600 k-points): 14 s on 16 vCPUs (AMD EPYC).", "Together these used 13 vCPU-minutes."]}}